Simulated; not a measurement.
{"formula": "Pt2TlSn", "space_group": "Pmmn", "property": "Mössbauer parameters", "of": {"nucleus": "119Sn"}, "method": {"name": "r²SCAN", "program": "dft", "known_error": "In our tests its isomer shifts missed 27 measured ones by 0.12 mm/s on average, and its splittings were typically a quarter off, and too large for tin(II)."}, "notes": ["The parameters are for atoms at rest. Velocities are for the γ ray of 23.87 keV. The splitting has the sign of eQVzz, for the excited level's tabulated quadrupole moment Q of −132 mb (Stone, IAEA, INDC(NDS)-0833, 2021).", "The isomer shift is against CaSnO₃ or SnO₂, from the density at the nucleus by a straight line that is fitted to the measured shifts of 27 sites. How well it ranks similar crystals hasn't been tested.", "Spin–orbit coupling is left out, which can move the gradients at and beside Pt, Tl and Sn. In our tests it moved some heavy elements' by next to nothing, and Bi's in Bi₂Se₃ by over half."], "structure": {"origin_choice": 2, "cell": {"a": 4.135, "b": 5.53, "c": 7.355}, "sites": [["Pt", "4e", 0.25, 0.0007, 0.2319], ["Tl", "2a", 0.25, 0.25, 0.5755], ["Sn", "2b", 0.25, 0.75, 0.9174]], "relaxed_in": "r²SCAN", "starting_structure": "a calculated one from the Alexandria database"}, "values": {"sites": {"Sn": {"isomer_shift_mm_per_s": 1.71, "quadrupole_splitting_mm_per_s": -0.66, "Vzz_1e21_V_per_m2": 7.96, "asymmetry": 0.2, "Vzz_axis": "along b"}}}, "ground_state": {"method": "r²SCAN", "program": "dft", "energy_above_hull_meV_per_atom": 0, "magnetic_order": "none"}, "notes_on_the_results": {"notes": ["By Löwdin's projections, Sn's valence shell holds 1.45 s and 2.46 p electrons, of which the p orbital along the axis of Vzz holds 0.76 electrons, and the two across it 0.85 each on average. These counts move charge from anions to cations, so they compare only between sites with like neighbours, and to about 0.03 electron. In our tests an imbalance of under 0.2 electron followed the gradient poorly. In a few test crystals an s electron was worth about +3.6 mm/s of shift, and a p electron −0.4."]}, "run_times": {"this_property": ["r²SCAN single point with electric field gradients, 2 runs (8 atoms): 10 s (1,056 k-points) and 25 s (2,240 k-points) on 16 vCPUs (Intel Xeon).", "r²SCAN single point (8 atoms, 540 k-points): 45 s on 4 vCPUs (Intel Xeon).", "Together these used 12 vCPU-minutes."]}}